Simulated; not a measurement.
{"formula": "Pd2Pt3Ag", "space_group": "P-3m1", "property": "magnetic ordering temperature, exchange couplings and magnons", "method": {"name": "r²SCAN linear response, with a classical Monte Carlo", "program": "The DFT code and UppASD 6.0.2"}, "notes": ["The spins are turned slightly, with all the electrons free to relax, and the energy is mapped on E = −Σ J e·e over pairs of unit vectors, so a positive J favours parallel spins.", "The Curie–Weiss temperature is much rougher than an ordering temperature, and can have the wrong sign where couplings compete.", "A coupling's neighbours are the number of such pairs that an atom of its first site has, on average.", "An element's sites are numbered as they come in the structure.", "The values leave out spin–orbit coupling."], "caution": "Some of these results are doubtful; see the notes after them.", "values": {"curie_temperature_K": 253, "mean_field_temperature_K": 357, "curie_weiss_temperature_K": 354, "model_keeps_the_order": true, "magnon_bandwidth_meV": 547, "spin_wave_stiffness_meV_Å2": 402, "exchange_stiffness_pJ_per_m": 2.5, "mean_spins_with_what_they_induce_μB": {"Pd": 0.51, "Pt1": 0.42}, "chief_couplings": [{"pair": "Pd–Pd", "distance_Å": 2.77, "neighbours": 6, "J_meV": 8.6}, {"pair": "Pd–Pd", "distance_Å": 5.53, "neighbours": 6, "J_meV": 3.8}, {"pair": "Pd–Pd", "distance_Å": 5.56, "neighbours": 3, "J_meV": 3.8}, {"pair": "Pd–Pd", "distance_Å": 7.85, "neighbours": 3, "J_meV": -1.6}, {"pair": "Pd–Pd", "distance_Å": 10.3, "neighbours": 6, "J_meV": 0.16}, {"pair": "Pt1–Pt1", "distance_Å": 2.77, "neighbours": 6, "J_meV": 6.8}, {"pair": "Pd–Pt1", "distance_Å": 2.78, "neighbours": 3, "J_meV": 8.7}, {"pair": "Pd–Pt1", "distance_Å": 3.92, "neighbours": 3, "J_meV": 1.4}]}, "structure": {"cell": {"a": 2.767, "c": 13.944}, "sites": [["Pd", "2d", "1/3", "2/3", 0.1634], ["Pt", "1a", 0, 0, 0], ["Pt", "2d", "1/3", "2/3", 0.6715], ["Ag", "1b", 0, 0, 0.5]], "relaxed_in": "r²SCAN", "starting_structure": "a calculated one from the Open Quantum Materials Database"}, "ground_state": {"method": "r²SCAN", "program": "dft", "energy_above_hull_meV_per_atom": 11, "magnetic_order": "ferromagnetic", "kind_of_order_is_decided_in_this_method": false}, "notes_on_the_results": {"notes": ["In this calculation it is a metal. The moment on Pt2 (0.14 μB) counts as induced, and not as a spin. Induced moments are by Hirshfeld's partitioning.", "All of one atom's couplings add up to: Pd +91.8, Pt1 +93.1 meV. The model fades them out between 12 and 24 Å, and each sum is of the faded ones, though the chief couplings are given whole. Couplings that aren't listed change these sums markedly.", "In the model this order is stable against every small turn, so no spiral, canting or other order lies lower.", "In one direction its order has next to no stiffness, since its layers or chains are hardly coupled or since couplings cancel, and a lone layer or chain of such spins never quite orders. So the Monte Carlo's figure is only an estimate: the temperature at which the order spreads across the finite sample that was simulated, or across one of its layers. Whether and where the real crystal orders would depend on its anisotropy and on quantum fluctuations, which are left out.", "The magnons are from linear spin-wave theory without anisotropy. Their stiffness is the geometric mean of three principal values that run from 380 to 460 meV Å². The higher magnons would be broadened by the electrons' spin flips. The model holds these small moments at a fixed size, so its magnons may be far off.", "The response is on a k-mesh of 972 points, with a smearing of 0.1 eV.", "Moments this small change their size as they turn, which the model leaves out, so the temperatures may be wrong by a factor of two or more.", "A metal's distant couplings converge slowly. In our test on 142 metals of up to 16 atoms, by the force theorem, a k-mesh 1.5 times as fine, with the couplings faded out by 36 Å, changed the mean-field temperature by a median 1%. It changed those stiffnesses and magnon speeds that we would give as values by a median 3%, and one in ten by over 14%, and it reversed the order's stability against small turns in 9 of the metals.", "The remaining notes are on the crystal's structure and ground state.", "The magnetic order is undecided, since the lowest states are too close to rank with confidence. DFT often gives a metal weak moments that the real one lacks, so this one's may not be real.", "The moments vanish in a run with spin–orbit coupling, so the magnetic order that is given may exist only without it."]}, "run_times": {"this_property": ["r²SCAN single point (6 atoms, 200 k-points, spin-polarised, light settings): 7 s on 4 vCPUs (AMD EPYC).", "r²SCAN single point with exchange couplings (6 atoms, 972 k-points, spin-polarised): 5.3 min on 8 vCPUs (Intel Xeon).", "UppASD, classical Heisenberg Monte Carlo temperature scan with the model's ground state and spin waves (3 spins and 2,853 couplings per cell, supercells of some thousands of spins): 7.8 min on 4 vCPUs (AMD EPYC).", "Together these used 74 vCPU-minutes."]}}